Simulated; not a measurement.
{"material": "amorphous La₀.₈Hf₀.₂O₀.₉₇N₀.₄₂ on 4H-SiC", "family": "amorphous insulators on GaN and silicon carbide", "design": {"channel": "4H-SiC", "host": "La", "guest": "Hf", "share": 0.2, "nitrogen": 0.3}, "what": "one periodic stack of partly crystallised La₀.₈Hf₀.₂O₀.₉₇N₀.₄₂ and 4H-SiC(0001), with two interfaces", "formula": "Hf7La28C120H24N18O41Si120", "method": "Quenched from the melt with the learned potential PET-MAD, and partly relaxed in r²SCAN with the channel's inner planes held. The barriers use this stack's line-up, HSE06 edges for the channel, and dielectric-dependent PBE0 edges for the vibrating glass. The channel is two mirrored halves, whose backs are capped with hydrogen and face each other across a gap.", "check_against_measurements": {"summary": "Barriers for holes were compared with 18 photoemission values from three groups, mostly of simple oxides on GaN. A change of insulator within one group's values was 0.63 eV off, against 1.03 eV for predicting no change, but among the metal oxides alone it was hardly better than predicting no change. Barriers for electrons failed the same check (1.6 eV off, no better than no change), and oxynitrides, the interface's own dipole and the other properties are unchecked.", "properties": {"barrier for holes": {"bar": "missed, with an error in a change of 0.63 eV, where 0.5 was allowed and predicting no change gives 1.03", "least_change_taken_as_resolved": "0.65 eV"}}, "failed": {"barrier for electrons": "an error in a change of 1.63 eV, against a bar of 0.50 and 1.60 for predicting no change"}}, "known_limit": "Against 12 measured cases on GaN and SiC, ten of this method's conduction edges were within about 0.8 eV, as often high as low. MgO's was about 3 eV too low, and that of an oxide of Al and Ti 1.5 eV too high. So a change in the barrier for electrons between insulators was no better than predicting none.", "caveats": ["By our own rule, a cell is partly crystallised if its cations' strongest Bragg peak is over half a perfect crystal's. Glassy ones have 0.15 to 0.4 of it, and some lie between.", "The hybrid's gaps of these glasses can miss those of real films by about 2 eV either way. Silica's is 9.9 eV against a measured 8.9 (Afanas'ev and Stesmans, 2000), and MgO's barriers on GaN are 2.3 eV for holes and 0.1 for electrons, against a measured 1.2 and 2.8 (Supardan and colleagues, 2019)."], "quench_ps": 13.8, "partly_crystallised": true, "strongest_bragg_peak_of_the_cations": 0.681, "barriers_ev": {"electrons": -0.135, "holes": 0.357}, "r2scan_gap_at_one_k_point_ev": 1.089, "largest_force_left_ev_angstrom": 0.2, "structure_from_learned_potential": {"lattice_angstrom": [[9.228, 5.328, 0.0], [-9.228, 5.328, 0.0], [0.0, 0.0, 45.956]], "sites_fractional": [["Si", 0.0037, 0.5034, 0.5895], ["Si", 0.1691, 0.8381, 0.5974], ["Si", 0.9932, 0.0046, 0.5975], ["Si", 0.1666, 0.3336, 0.5895], ["Si", 0.3244, 0.6561, 0.5983], ["Si", 0.3269, 0.1669, 0.6002], ["Si", 0.5007, 0.4993, 0.5976], ["Si", 0.6609, 0.8319, 0.5998], ["Si", 0.5024, 0.0019, 0.6015], ["Si", 0.6677, 0.3365, 0.5968], ["Si", 0.8382, 0.6708, 0.5982], ["Si", 0.8425, 0.1844, 0.5975], ["C", 0.1686, 0.6719, 0.5818], ["C", 0.3358, 0.004, 0.5846], ["C", 0.1627, 0.1638, 0.5821], ["C", 0.3368, 0.5001, 0.5816], ["C", 0.4942, 0.8299, 0.5849], ["C", 0.4981, 0.3325, 0.5838], ["C", 0.6687, 0.6675, 0.5842], ["C", 0.8282, 0.0045, 0.584], ["C", 0.6681, 0.17, 0.584], ["C", 0.8345, 0.503, 0.5824], ["C", 0.0007, 0.8382, 0.5839], ["C", 0.004, 0.3386, 0.5792], ["Si", 0.168, 0.6686, 0.5409], ["Si", 0.3346, 0.0013, 0.5431], ["Si", 0.1662, 0.1655, 0.5412], ["Si", 0.3348, 0.5006, 0.5409], ["Si", 0.499, 0.8332, 0.5432], ["Si", 0.4992, 0.3323, 0.5425], ["Si", 0.6671, 0.6672, 0.5426], ["Si", 0.8314, 0.0003, 0.5426], ["Si", 0.6657, 0.1658, 0.5426], ["Si", 0.833, 0.5006, 0.541], ["Si", 0.9999, 0.8346, 0.5423], ["Si", 0.0001, 0.3333, 0.5393], ["C", 0.1667, 0.5, 0.5279], ["C", 0.3333, 0.8333, 0.5279], ["C", 0.1667, 1.0, 0.5279], ["C", 0.3333, 0.3333, 0.5279], ["C", 0.5, 0.6667, 0.5279], ["C", 0.5, 0.1667, 0.5279], ["C", 0.6667, 0.5, 0.5279], ["C", 0.8333, 0.8333, 0.5279], ["C", 0.6667, 1.0, 0.5279], ["C", 0.8333, 0.3333, 0.5279], ["C", 0.0, 0.6667, 0.5279], ["C", 0.0, 0.1667, 0.5279], ["Si", 0.1667, 0.5, 0.4867], ["Si", 0.3333, 0.8333, 0.4867], ["Si", 0.1667, 1.0, 0.4867], ["Si", 0.3333, 0.3333, 0.4867], ["Si", 0.5, 0.6667, 0.4867], ["Si", 0.5, 0.1667, 0.4867], ["Si", 0.6667, 0.5, 0.4867], ["Si", 0.8333, 0.8333, 0.4867], ["Si", 0.6667, 1.0, 0.4867], ["Si", 0.8333, 0.3333, 0.4867], ["Si", 0.0, 0.6667, 0.4867], ["Si", 0.0, 0.1667, 0.4867], ["C", 0.1667, 0.6667, 0.473], ["C", 0.3333, 0.0, 0.473], ["C", 0.1667, 0.1667, 0.473], ["C", 0.3333, 0.5, 0.473], ["C", 0.5, 0.8333, 0.473], ["C", 0.5, 0.3333, 0.473], ["C", 0.6667, 0.6667, 0.473], ["C", 0.8333, 0.0, 0.473], ["C", 0.6667, 0.1667, 0.473], ["C", 0.8333, 0.5, 0.473], ["C", 0.0, 0.8333, 0.473], ["C", 0.0, 0.3333, 0.473], ["Si", 0.1667, 0.6667, 0.4319], ["Si", 0.3333, 0.0, 0.4319], ["Si", 0.1667, 0.1667, 0.4319], ["Si", 0.3333, 0.5, 0.4319], ["Si", 0.5, 0.8333, 0.4319], ["Si", 0.5, 0.3333, 0.4319], ["Si", 0.6667, 0.6667, 0.4319], ["Si", 0.8333, 0.0, 0.4319], ["Si", 0.6667, 0.1667, 0.4319], ["Si", 0.8333, 0.5, 0.4319], ["Si", 0.0, 0.8333, 0.4319], ["Si", 0.0, 0.3333, 0.4319], ["C", 1.0, 0.5, 0.4184], ["C", 0.1667, 0.8333, 0.4184], ["C", 0.0, 0.0, 0.4184], ["C", 0.1667, 0.3333, 0.4184], ["C", 0.3333, 0.6667, 0.4184], ["C", 0.3333, 0.1667, 0.4184], ["C", 0.5, 0.5, 0.4184], ["C", 0.6667, 0.8333, 0.4184], ["C", 0.5, 1.0, 0.4184], ["C", 0.6667, 0.3333, 0.4184], ["C", 0.8333, 0.6667, 0.4184], ["C", 0.8333, 0.1667, 0.4184], ["Si", 1.0, 0.5, 0.3772], ["Si", 0.1667, 0.8333, 0.3772], ["Si", 0.0, 0.0, 0.3772], ["Si", 0.1667, 0.3333, 0.3772], ["Si", 0.3333, 0.6667, 0.3772], ["Si", 0.3333, 0.1667, 0.3772], ["Si", 0.5, 0.5, 0.3772], ["Si", 0.6667, 0.8333, 0.3772], ["Si", 0.5, 1.0, 0.3772], ["Si", 0.6667, 0.3333, 0.3772], ["Si", 0.8333, 0.6667, 0.3772], ["Si", 0.8333, 0.1667, 0.3772], ["C", 0.1667, 0.6667, 0.3634], ["C", 0.3333, 0.0, 0.3634], ["C", 0.1667, 0.1667, 0.3634], ["C", 0.3333, 0.5, 0.3634], ["C", 0.5, 0.8333, 0.3634], ["C", 0.5, 0.3333, 0.3634], ["C", 0.6667, 0.6667, 0.3634], ["C", 0.8333, 0.0, 0.3634], ["C", 0.6667, 0.1667, 0.3634], ["C", 0.8333, 0.5, 0.3634], ["C", 0.0, 0.8333, 0.3634], ["C", 0.0, 0.3333, 0.3634], ["H", 0.1667, 0.6667, 0.3402], ["H", 0.3333, 0.0, 0.3402], ["H", 0.1667, 0.1667, 0.3402], ["H", 0.3333, 0.5, 0.3402], ["H", 0.5, 0.8333, 0.3402], ["H", 0.5, 0.3333, 0.3402], ["H", 0.6667, 0.6667, 0.3402], ["H", 0.8333, 0.0, 0.3402], ["H", 0.6667, 0.1667, 0.3402], ["H", 0.8333, 0.5, 0.3402], ["H", 0.0, 0.8333, 0.3402], ["H", 0.0, 0.3333, 0.3402], ["Si", 0.002, 0.5052, 0.9993], ["Si", 0.1757, 0.838, 0.9982], ["Si", 0.001, 0.0031, 0.9973], ["Si", 0.1646, 0.341, 0.999], ["Si", 0.3378, 0.6704, 0.0073], ["Si", 0.3325, 0.1706, 0.9979], ["Si", 0.4947, 0.5026, 0.0004], ["Si", 0.6668, 0.8306, 0.0002], ["Si", 0.5053, 0.0016, 0.0005], ["Si", 0.6633, 0.3346, 0.9959], ["Si", 0.8309, 0.6667, 0.9998], ["Si", 0.8326, 0.1675, 0.9991], ["C", 0.1679, 0.6705, 0.0143], ["C", 0.337, 0.0046, 0.0127], ["C", 0.1658, 0.1703, 0.0122], ["C", 0.3313, 0.4998, 0.016], ["C", 0.5053, 0.8375, 0.0155], ["C", 0.4986, 0.3354, 0.0124], ["C", 0.6652, 0.6657, 0.0144], ["C", 0.8343, 0.0003, 0.0128], ["C", 0.6678, 0.1706, 0.013], ["C", 0.8323, 0.5002, 0.0125], ["C", 0.0039, 0.8359, 0.0116], ["C", 0.9976, 0.3361, 0.0134], ["Si", 0.1663, 0.6673, 0.0553], ["Si", 0.3338, 0.0013, 0.0542], ["Si", 0.1663, 0.1672, 0.0538], ["Si", 0.3328, 0.4993, 0.056], ["Si", 0.5012, 0.8342, 0.0559], ["Si", 0.5, 0.3334, 0.0539], ["Si", 0.6666, 0.6662, 0.0549], ["Si", 0.8341, 0.0002, 0.0542], ["Si", 0.6671, 0.1682, 0.0541], ["Si", 0.8325, 0.4991, 0.0539], ["Si", 0.0011, 0.8342, 0.0537], ["Si", 0.9991, 0.3335, 0.0544], ["C", 0.1667, 0.5, 0.0684], ["C", 0.3333, 0.8333, 0.0684], ["C", 0.1667, 1.0, 0.0684], ["C", 0.3333, 0.3333, 0.0684], ["C", 0.5, 0.6667, 0.0684], ["C", 0.5, 0.1667, 0.0684], ["C", 0.6667, 0.5, 0.0684], ["C", 0.8333, 0.8333, 0.0684], ["C", 0.6667, 1.0, 0.0684], ["C", 0.8333, 0.3333, 0.0684], ["C", 0.0, 0.6667, 0.0684], ["C", 0.0, 0.1667, 0.0684], ["Si", 0.1667, 0.5, 0.1096], ["Si", 0.3333, 0.8333, 0.1096], ["Si", 0.1667, 1.0, 0.1096], ["Si", 0.3333, 0.3333, 0.1096], ["Si", 0.5, 0.6667, 0.1096], ["Si", 0.5, 0.1667, 0.1096], ["Si", 0.6667, 0.5, 0.1096], ["Si", 0.8333, 0.8333, 0.1096], ["Si", 0.6667, 1.0, 0.1096], ["Si", 0.8333, 0.3333, 0.1096], ["Si", 0.0, 0.6667, 0.1096], ["Si", 0.0, 0.1667, 0.1096], ["C", 0.1667, 0.6667, 0.1233], ["C", 0.3333, 0.0, 0.1233], ["C", 0.1667, 0.1667, 0.1233], ["C", 0.3333, 0.5, 0.1233], ["C", 0.5, 0.8333, 0.1233], ["C", 0.5, 0.3333, 0.1233], ["C", 0.6667, 0.6667, 0.1233], ["C", 0.8333, 0.0, 0.1233], ["C", 0.6667, 0.1667, 0.1233], ["C", 0.8333, 0.5, 0.1233], ["C", 0.0, 0.8333, 0.1233], ["C", 0.0, 0.3333, 0.1233], ["Si", 0.1667, 0.6667, 0.1644], ["Si", 0.3333, 0.0, 0.1644], ["Si", 0.1667, 0.1667, 0.1644], ["Si", 0.3333, 0.5, 0.1644], ["Si", 0.5, 0.8333, 0.1644], ["Si", 0.5, 0.3333, 0.1644], ["Si", 0.6667, 0.6667, 0.1644], ["Si", 0.8333, 0.0, 0.1644], ["Si", 0.6667, 0.1667, 0.1644], ["Si", 0.8333, 0.5, 0.1644], ["Si", 0.0, 0.8333, 0.1644], ["Si", 0.0, 0.3333, 0.1644], ["C", 1.0, 0.5, 0.1779], ["C", 0.1667, 0.8333, 0.1779], ["C", 0.0, 0.0, 0.1779], ["C", 0.1667, 0.3333, 0.1779], ["C", 0.3333, 0.6667, 0.1779], ["C", 0.3333, 0.1667, 0.1779], ["C", 0.5, 0.5, 0.1779], ["C", 0.6667, 0.8333, 0.1779], ["C", 0.5, 1.0, 0.1779], ["C", 0.6667, 0.3333, 0.1779], ["C", 0.8333, 0.6667, 0.1779], ["C", 0.8333, 0.1667, 0.1779], ["Si", 1.0, 0.5, 0.2192], ["Si", 0.1667, 0.8333, 0.2192], ["Si", 0.0, 0.0, 0.2192], ["Si", 0.1667, 0.3333, 0.2192], ["Si", 0.3333, 0.6667, 0.2192], ["Si", 0.3333, 0.1667, 0.2192], ["Si", 0.5, 0.5, 0.2192], ["Si", 0.6667, 0.8333, 0.2192], ["Si", 0.5, 1.0, 0.2192], ["Si", 0.6667, 0.3333, 0.2192], ["Si", 0.8333, 0.6667, 0.2192], ["Si", 0.8333, 0.1667, 0.2192], ["C", 0.1667, 0.6667, 0.2329], ["C", 0.3333, 0.0, 0.2329], ["C", 0.1667, 0.1667, 0.2329], ["C", 0.3333, 0.5, 0.2329], ["C", 0.5, 0.8333, 0.2329], ["C", 0.5, 0.3333, 0.2329], ["C", 0.6667, 0.6667, 0.2329], ["C", 0.8333, 0.0, 0.2329], ["C", 0.6667, 0.1667, 0.2329], ["C", 0.8333, 0.5, 0.2329], ["C", 0.0, 0.8333, 0.2329], ["C", 0.0, 0.3333, 0.2329], ["H", 0.1667, 0.6667, 0.2562], ["H", 0.3333, 0.0, 0.2562], ["H", 0.1667, 0.1667, 0.2562], ["H", 0.3333, 0.5, 0.2562], ["H", 0.5, 0.8333, 0.2562], ["H", 0.5, 0.3333, 0.2562], ["H", 0.6667, 0.6667, 0.2562], ["H", 0.8333, 0.0, 0.2562], ["H", 0.6667, 0.1667, 0.2562], ["H", 0.8333, 0.5, 0.2562], ["H", 0.0, 0.8333, 0.2562], ["H", 0.0, 0.3333, 0.2562], ["N", 0.5674, 0.7788, 0.7743], ["N", 0.1615, 0.9572, 0.8892], ["La", 0.7329, 0.4713, 0.7286], ["O", 0.8302, 0.1639, 0.9636], ["N", 0.2639, 0.0032, 0.8166], ["La", 0.1553, 0.7731, 0.7353], ["O", 0.6527, 0.8164, 0.9654], ["N", 0.8102, 0.0992, 0.743], ["O", 0.2182, 0.6925, 0.7802], ["O", 0.1895, 0.2813, 0.8483], ["La", 0.0436, 0.3763, 0.8617], ["O", 0.0216, 0.0713, 0.7862], ["O", 0.0918, 0.4363, 0.6823], ["O", 0.1527, 0.2044, 0.6987], ["N", 0.4702, 0.3631, 0.8174], ["La", 0.222, 0.3135, 0.793], ["Hf", 0.4526, 0.6553, 0.7386], ["Hf", 0.0277, 0.893, 0.8017], ["La", 0.9269, 0.4677, 0.6564], ["N", 0.4547, 0.6306, 0.8403], ["N", 0.7451, 0.295, 0.7002], ["O", 0.6284, 0.6757, 0.7191], ["O", 0.1983, 0.8376, 0.9626], ["N", 0.3161, 0.4961, 0.8958], ["O", 0.6875, 0.3607, 0.6319], ["O", 0.0338, 0.7343, 0.8313], ["Hf", 0.4432, 0.1873, 0.7948], ["O", 0.1819, 0.6588, 0.8681], ["O", 0.4566, 0.81, 0.914], ["O", 0.8684, 0.5707, 0.9093], ["N", 0.6566, 0.8241, 0.6369], ["La", 0.4254, 0.0579, 0.9311], ["Hf", 0.3814, 0.6987, 0.8765], ["O", 0.3263, 0.1664, 0.9619], ["O", 0.3048, 0.1772, 0.764], ["O", 0.3879, 0.7812, 0.7184], ["La", 0.714, 0.9645, 0.9283], ["La", 0.5996, 0.097, 0.7319], ["O", 0.487, 0.4937, 0.6332], ["La", 0.8239, 0.6102, 0.8638], ["La", 0.1084, 0.9626, 0.6677], ["O", 0.8424, 0.4156, 0.8474], ["La", 0.6348, 0.6493, 0.8046], ["O", 0.0829, 0.7324, 0.6898], ["N", 0.1692, 0.3716, 0.9628], ["O", 0.5033, 0.3854, 0.6998], ["La", 0.0163, 0.3335, 0.7251], ["Hf", 0.3261, 0.2594, 0.723], ["La", 0.2375, 0.3721, 0.654], ["O", 0.6442, 0.1496, 0.9054], ["La", 0.1649, 0.2234, 0.9305], ["La", 0.8398, 0.8934, 0.7372], ["O", 0.3336, 0.07, 0.7063], ["N", 0.8432, 0.8405, 0.827], ["O", 0.4273, 0.9091, 0.8571], ["O", 0.9724, 0.2049, 0.9016], ["La", 0.0053, 0.809, 0.9313], ["O", 0.9858, 0.0184, 0.6327], ["O", 0.8507, 0.6636, 0.6336], ["La", 0.3302, 0.7899, 0.6637], ["O", 0.8258, 0.8406, 0.9013], ["O", 0.5765, 0.4441, 0.8802], ["N", 0.9456, 0.761, 0.7666], ["N", 0.8912, 0.246, 0.6325], ["O", 0.9679, 0.5106, 0.7452], ["O", 0.5135, 0.9848, 0.9655], ["O", 0.1684, 0.8283, 0.6327], ["N", 0.3049, 0.4371, 0.7446], ["La", 0.628, 0.5185, 0.9323], ["N", 0.2752, 0.6034, 0.6335], ["La", 0.2812, 0.6087, 0.9448], ["La", 0.6749, 0.6601, 0.6648], ["O", 0.8707, 0.896, 0.6883], ["O", 0.8196, 0.6667, 0.9645], ["O", 0.599, 0.2863, 0.7587], ["O", 0.4717, 0.5125, 0.9656], ["La", 0.6385, 0.1777, 0.8558], ["N", 0.6563, 0.3348, 0.9585], ["O", 0.5779, 0.0947, 0.8027], ["N", 0.5096, 0.0069, 0.6388], ["La", 0.9608, 0.0132, 0.8669], ["N", 0.3033, 0.1714, 0.6367], ["O", 0.0031, 0.0048, 0.9612], ["Hf", 0.4027, 0.4305, 0.8588], ["La", 0.7881, 0.0416, 0.6604], ["La", 0.8522, 0.3499, 0.9319], ["O", 0.0171, 0.3413, 0.8041], ["La", 0.5091, 0.2091, 0.6642], ["O", 0.8213, 0.1293, 0.8482], ["La", 0.8206, 0.0912, 0.7971], ["La", 0.9876, 0.5414, 0.7956], ["O", 0.0222, 0.5279, 0.964], ["La", 0.4164, 0.8295, 0.8059], ["Hf", 0.2172, 0.8761, 0.8549]]}, "structure_after_r2scan": {"lattice_angstrom": [[9.228, 5.328, 0.0], [-9.228, 5.328, 0.0], [0.0, 0.0, 45.956]], "sites_fractional": [["Si", 0.0035, 0.5015, 0.5879], ["Si", 0.1705, 0.8354, 0.5983], ["Si", 0.9931, 0.0023, 0.5976], ["Si", 0.1669, 0.3336, 0.5852], ["Si", 0.3224, 0.6522, 0.5975], ["Si", 0.3288, 0.164, 0.6001], ["Si", 0.5001, 0.4955, 0.5979], ["Si", 0.6585, 0.8282, 0.6003], ["Si", 0.5044, 0.0014, 0.6006], ["Si", 0.6678, 0.3342, 0.597], ["Si", 0.8392, 0.6697, 0.598], ["Si", 0.8437, 0.182, 0.5976], ["C", 0.1673, 0.6697, 0.5818], ["C", 0.3357, 0.0014, 0.5845], ["C", 0.1634, 0.1644, 0.5827], ["C", 0.3372, 0.498, 0.5812], ["C", 0.4936, 0.8276, 0.5848], ["C", 0.4987, 0.3304, 0.5838], ["C", 0.668, 0.6653, 0.5846], ["C", 0.8279, 0.0015, 0.5844], ["C", 0.6699, 0.1692, 0.5838], ["C", 0.8349, 0.5012, 0.5827], ["C", 0.0028, 0.8376, 0.5843], ["C", 0.003, 0.3368, 0.5787], ["Si", 0.1677, 0.6689, 0.5407], ["Si", 0.3347, 0.0008, 0.5432], ["Si", 0.1666, 0.1652, 0.5409], ["Si", 0.3359, 0.5009, 0.5403], ["Si", 0.4989, 0.8327, 0.5432], ["Si", 0.4996, 0.3317, 0.5426], ["Si", 0.6672, 0.6668, 0.5429], ["Si", 0.8305, 0.9991, 0.5429], ["Si", 0.6659, 0.1655, 0.5427], ["Si", 0.833, 0.5004, 0.5409], ["Si", 0.0002, 0.8345, 0.5426], ["Si", 0.9992, 0.3329, 0.5385], ["C", 0.1667, 0.5, 0.5279], ["C", 0.3333, 0.8333, 0.5279], ["C", 0.1667, 1.0, 0.5279], ["C", 0.3333, 0.3333, 0.5279], ["C", 0.5, 0.6667, 0.5279], ["C", 0.5, 0.1667, 0.5279], ["C", 0.6667, 0.5, 0.5279], ["C", 0.8333, 0.8333, 0.5279], ["C", 0.6667, 1.0, 0.5279], ["C", 0.8333, 0.3333, 0.5279], ["C", 0.0, 0.6667, 0.5279], ["C", 0.0, 0.1667, 0.5279], ["Si", 0.1667, 0.5, 0.4867], ["Si", 0.3333, 0.8333, 0.4867], ["Si", 0.1667, 1.0, 0.4867], ["Si", 0.3333, 0.3333, 0.4867], ["Si", 0.5, 0.6667, 0.4867], ["Si", 0.5, 0.1667, 0.4867], ["Si", 0.6667, 0.5, 0.4867], ["Si", 0.8333, 0.8333, 0.4867], ["Si", 0.6667, 1.0, 0.4867], ["Si", 0.8333, 0.3333, 0.4867], ["Si", 0.0, 0.6667, 0.4867], ["Si", 0.0, 0.1667, 0.4867], ["C", 0.1667, 0.6667, 0.473], ["C", 0.3333, 0.0, 0.473], ["C", 0.1667, 0.1667, 0.473], ["C", 0.3333, 0.5, 0.473], ["C", 0.5, 0.8333, 0.473], ["C", 0.5, 0.3333, 0.473], ["C", 0.6667, 0.6667, 0.473], ["C", 0.8333, 0.0, 0.473], ["C", 0.6667, 0.1667, 0.473], ["C", 0.8333, 0.5, 0.473], ["C", 0.0, 0.8333, 0.473], ["C", 0.0, 0.3333, 0.473], ["Si", 0.1667, 0.6667, 0.4319], ["Si", 0.3333, 0.0, 0.4319], ["Si", 0.1667, 0.1667, 0.4319], ["Si", 0.3333, 0.5, 0.4319], ["Si", 0.5, 0.8333, 0.4319], ["Si", 0.5, 0.3333, 0.4319], ["Si", 0.6667, 0.6667, 0.4319], ["Si", 0.8333, 0.0, 0.4319], ["Si", 0.6667, 0.1667, 0.4319], ["Si", 0.8333, 0.5, 0.4319], ["Si", 0.0, 0.8333, 0.4319], ["Si", 0.0, 0.3333, 0.4319], ["C", 1.0, 0.5, 0.4184], ["C", 0.1667, 0.8333, 0.4184], ["C", 0.0, 0.0, 0.4184], ["C", 0.1667, 0.3333, 0.4184], ["C", 0.3333, 0.6667, 0.4184], ["C", 0.3333, 0.1667, 0.4184], ["C", 0.5, 0.5, 0.4184], ["C", 0.6667, 0.8333, 0.4184], ["C", 0.5, 1.0, 0.4184], ["C", 0.6667, 0.3333, 0.4184], ["C", 0.8333, 0.6667, 0.4184], ["C", 0.8333, 0.1667, 0.4184], ["Si", 1.0, 0.5, 0.3772], ["Si", 0.1667, 0.8333, 0.3772], ["Si", 0.0, 0.0, 0.3772], ["Si", 0.1667, 0.3333, 0.3772], ["Si", 0.3333, 0.6667, 0.3772], ["Si", 0.3333, 0.1667, 0.3772], ["Si", 0.5, 0.5, 0.3772], ["Si", 0.6667, 0.8333, 0.3772], ["Si", 0.5, 1.0, 0.3772], ["Si", 0.6667, 0.3333, 0.3772], ["Si", 0.8333, 0.6667, 0.3772], ["Si", 0.8333, 0.1667, 0.3772], ["C", 0.1667, 0.6667, 0.3634], ["C", 0.3333, 0.0, 0.3634], ["C", 0.1667, 0.1667, 0.3634], ["C", 0.3333, 0.5, 0.3634], ["C", 0.5, 0.8333, 0.3634], ["C", 0.5, 0.3333, 0.3634], ["C", 0.6667, 0.6667, 0.3634], ["C", 0.8333, 0.0, 0.3634], ["C", 0.6667, 0.1667, 0.3634], ["C", 0.8333, 0.5, 0.3634], ["C", 0.0, 0.8333, 0.3634], ["C", 0.0, 0.3333, 0.3634], ["H", 0.1667, 0.6667, 0.3402], ["H", 0.3333, 0.0, 0.3402], ["H", 0.1667, 0.1667, 0.3402], ["H", 0.3333, 0.5, 0.3402], ["H", 0.5, 0.8333, 0.3402], ["H", 0.5, 0.3333, 0.3402], ["H", 0.6667, 0.6667, 0.3402], ["H", 0.8333, 0.0, 0.3402], ["H", 0.6667, 0.1667, 0.3402], ["H", 0.8333, 0.5, 0.3402], ["H", 0.0, 0.8333, 0.3402], ["H", 0.0, 0.3333, 0.3402], ["Si", 0.0, 0.5032, 0.9994], ["Si", 0.1755, 0.8383, 0.9985], ["Si", 0.9995, 0.9986, 0.9968], ["Si", 0.1613, 0.3367, 0.9978], ["Si", 0.3334, 0.6682, 0.0114], ["Si", 0.3346, 0.1683, 0.9976], ["Si", 0.4989, 0.4991, 0.0009], ["Si", 0.6629, 0.8255, 0.0], ["Si", 0.5028, 0.9991, 0.0005], ["Si", 0.6678, 0.3305, 0.9968], ["Si", 0.8306, 0.6638, 0.9997], ["Si", 0.8309, 0.1617, 0.9996], ["C", 0.1666, 0.6689, 0.0143], ["C", 0.3368, 0.0034, 0.0131], ["C", 0.166, 0.168, 0.0113], ["C", 0.3315, 0.499, 0.0144], ["C", 0.5019, 0.8338, 0.0154], ["C", 0.5003, 0.3324, 0.0125], ["C", 0.6654, 0.6637, 0.0144], ["C", 0.8321, 0.995, 0.0126], ["C", 0.6672, 0.1655, 0.0134], ["C", 0.8324, 0.4988, 0.0132], ["C", 0.0028, 0.8331, 0.0117], ["C", 0.9964, 0.3331, 0.0131], ["Si", 0.1651, 0.667, 0.0559], ["Si", 0.3339, 0.0017, 0.0542], ["Si", 0.1659, 0.1664, 0.0533], ["Si", 0.3327, 0.4984, 0.056], ["Si", 0.5016, 0.8346, 0.0564], ["Si", 0.5008, 0.3328, 0.0539], ["Si", 0.6672, 0.666, 0.0549], ["Si", 0.8338, 0.9988, 0.054], ["Si", 0.6668, 0.1675, 0.0542], ["Si", 0.8322, 0.4986, 0.0541], ["Si", 0.0008, 0.834, 0.0536], ["Si", 0.9983, 0.3324, 0.0541], ["C", 0.1667, 0.5, 0.0684], ["C", 0.3333, 0.8333, 0.0684], ["C", 0.1667, 1.0, 0.0684], ["C", 0.3333, 0.3333, 0.0684], ["C", 0.5, 0.6667, 0.0684], ["C", 0.5, 0.1667, 0.0684], ["C", 0.6667, 0.5, 0.0684], ["C", 0.8333, 0.8333, 0.0684], ["C", 0.6667, 1.0, 0.0684], ["C", 0.8333, 0.3333, 0.0684], ["C", 0.0, 0.6667, 0.0684], ["C", 0.0, 0.1667, 0.0684], ["Si", 0.1667, 0.5, 0.1096], ["Si", 0.3333, 0.8333, 0.1096], ["Si", 0.1667, 1.0, 0.1096], ["Si", 0.3333, 0.3333, 0.1096], ["Si", 0.5, 0.6667, 0.1096], ["Si", 0.5, 0.1667, 0.1096], ["Si", 0.6667, 0.5, 0.1096], ["Si", 0.8333, 0.8333, 0.1096], ["Si", 0.6667, 1.0, 0.1096], ["Si", 0.8333, 0.3333, 0.1096], ["Si", 0.0, 0.6667, 0.1096], ["Si", 0.0, 0.1667, 0.1096], ["C", 0.1667, 0.6667, 0.1233], ["C", 0.3333, 0.0, 0.1233], ["C", 0.1667, 0.1667, 0.1233], ["C", 0.3333, 0.5, 0.1233], ["C", 0.5, 0.8333, 0.1233], ["C", 0.5, 0.3333, 0.1233], ["C", 0.6667, 0.6667, 0.1233], ["C", 0.8333, 0.0, 0.1233], ["C", 0.6667, 0.1667, 0.1233], ["C", 0.8333, 0.5, 0.1233], ["C", 0.0, 0.8333, 0.1233], ["C", 0.0, 0.3333, 0.1233], ["Si", 0.1667, 0.6667, 0.1644], ["Si", 0.3333, 0.0, 0.1644], ["Si", 0.1667, 0.1667, 0.1644], ["Si", 0.3333, 0.5, 0.1644], ["Si", 0.5, 0.8333, 0.1644], ["Si", 0.5, 0.3333, 0.1644], ["Si", 0.6667, 0.6667, 0.1644], ["Si", 0.8333, 0.0, 0.1644], ["Si", 0.6667, 0.1667, 0.1644], ["Si", 0.8333, 0.5, 0.1644], ["Si", 0.0, 0.8333, 0.1644], ["Si", 0.0, 0.3333, 0.1644], ["C", 1.0, 0.5, 0.1779], ["C", 0.1667, 0.8333, 0.1779], ["C", 0.0, 0.0, 0.1779], ["C", 0.1667, 0.3333, 0.1779], ["C", 0.3333, 0.6667, 0.1779], ["C", 0.3333, 0.1667, 0.1779], ["C", 0.5, 0.5, 0.1779], ["C", 0.6667, 0.8333, 0.1779], ["C", 0.5, 1.0, 0.1779], ["C", 0.6667, 0.3333, 0.1779], ["C", 0.8333, 0.6667, 0.1779], ["C", 0.8333, 0.1667, 0.1779], ["Si", 1.0, 0.5, 0.2192], ["Si", 0.1667, 0.8333, 0.2192], ["Si", 0.0, 0.0, 0.2192], ["Si", 0.1667, 0.3333, 0.2192], ["Si", 0.3333, 0.6667, 0.2192], ["Si", 0.3333, 0.1667, 0.2192], ["Si", 0.5, 0.5, 0.2192], ["Si", 0.6667, 0.8333, 0.2192], ["Si", 0.5, 1.0, 0.2192], ["Si", 0.6667, 0.3333, 0.2192], ["Si", 0.8333, 0.6667, 0.2192], ["Si", 0.8333, 0.1667, 0.2192], ["C", 0.1667, 0.6667, 0.2329], ["C", 0.3333, 0.0, 0.2329], ["C", 0.1667, 0.1667, 0.2329], ["C", 0.3333, 0.5, 0.2329], ["C", 0.5, 0.8333, 0.2329], ["C", 0.5, 0.3333, 0.2329], ["C", 0.6667, 0.6667, 0.2329], ["C", 0.8333, 0.0, 0.2329], ["C", 0.6667, 0.1667, 0.2329], ["C", 0.8333, 0.5, 0.2329], ["C", 0.0, 0.8333, 0.2329], ["C", 0.0, 0.3333, 0.2329], ["H", 0.1667, 0.6667, 0.2562], ["H", 0.3333, 0.0, 0.2562], ["H", 0.1667, 0.1667, 0.2562], ["H", 0.3333, 0.5, 0.2562], ["H", 0.5, 0.8333, 0.2562], ["H", 0.5, 0.3333, 0.2562], ["H", 0.6667, 0.6667, 0.2562], ["H", 0.8333, 0.0, 0.2562], ["H", 0.6667, 0.1667, 0.2562], ["H", 0.8333, 0.5, 0.2562], ["H", 0.0, 0.8333, 0.2562], ["H", 0.0, 0.3333, 0.2562], ["N", 0.5518, 0.7323, 0.7741], ["N", 0.1798, 0.9369, 0.89], ["La", 0.7577, 0.4778, 0.7291], ["O", 0.8292, 0.151, 0.9641], ["N", 0.2698, 0.9991, 0.8169], ["La", 0.147, 0.735, 0.7328], ["O", 0.6318, 0.8016, 0.9653], ["N", 0.8049, 0.0761, 0.7422], ["O", 0.2178, 0.7008, 0.7803], ["O", 0.2007, 0.2639, 0.8483], ["La", 0.0533, 0.3619, 0.8603], ["O", 0.0396, 0.0583, 0.7782], ["O", 0.0979, 0.4302, 0.6831], ["O", 0.1457, 0.1873, 0.6962], ["N", 0.4841, 0.3515, 0.8182], ["La", 0.2305, 0.2887, 0.7923], ["Hf", 0.4464, 0.6223, 0.7373], ["Hf", 0.0326, 0.8823, 0.7993], ["La", 0.922, 0.4605, 0.6602], ["N", 0.4928, 0.6155, 0.8439], ["N", 0.7534, 0.2889, 0.6996], ["O", 0.6265, 0.6513, 0.7182], ["O", 0.2, 0.8428, 0.9632], ["N", 0.3109, 0.4853, 0.8969], ["O", 0.6857, 0.3571, 0.6322], ["O", 0.0232, 0.7328, 0.8332], ["Hf", 0.4629, 0.1765, 0.7955], ["O", 0.2074, 0.6395, 0.8533], ["O", 0.4763, 0.7956, 0.9116], ["O", 0.8725, 0.5513, 0.9088], ["N", 0.6495, 0.8185, 0.6376], ["La", 0.4253, 0.045, 0.9298], ["Hf", 0.3938, 0.6801, 0.8744], ["O", 0.336, 0.1656, 0.9615], ["O", 0.3397, 0.1659, 0.7623], ["O", 0.3762, 0.7407, 0.7157], ["La", 0.7301, 0.9575, 0.9278], ["La", 0.6128, 0.1011, 0.7336], ["O", 0.4815, 0.4866, 0.6333], ["La", 0.8161, 0.5864, 0.8648], ["La", 0.0996, 0.9466, 0.6673], ["O", 0.8499, 0.4065, 0.847], ["La", 0.6534, 0.6361, 0.8033], ["O", 0.9775, 0.6646, 0.6963], ["N", 0.1674, 0.3681, 0.9615], ["O", 0.4949, 0.3583, 0.7008], ["La", 0.022, 0.3106, 0.7256], ["Hf", 0.3182, 0.2325, 0.7217], ["La", 0.2179, 0.3481, 0.6523], ["O", 0.6564, 0.1333, 0.9065], ["La", 0.1731, 0.2189, 0.9305], ["La", 0.8368, 0.8732, 0.7363], ["O", 0.3057, 0.0366, 0.7031], ["N", 0.8562, 0.8674, 0.8208], ["O", 0.4371, 0.8989, 0.8568], ["O", 0.9744, 0.1827, 0.9023], ["La", 0.0087, 0.7919, 0.9318], ["O", 0.9891, 0.0194, 0.6328], ["O", 0.8542, 0.6636, 0.6333], ["La", 0.3636, 0.7857, 0.661], ["O", 0.8377, 0.8269, 0.8998], ["O", 0.5639, 0.391, 0.883], ["N", 0.9291, 0.7277, 0.7682], ["N", 0.9035, 0.2468, 0.6321], ["O", 0.9833, 0.4913, 0.747], ["O", 0.5076, 0.9757, 0.9657], ["O", 0.1744, 0.8199, 0.6338], ["N", 0.2957, 0.405, 0.7439], ["La", 0.6341, 0.4831, 0.9333], ["N", 0.2697, 0.5935, 0.6323], ["La", 0.3486, 0.6103, 0.9457], ["La", 0.6775, 0.6511, 0.6643], ["O", 0.8623, 0.8873, 0.6872], ["O", 0.8157, 0.6608, 0.9645], ["O", 0.6405, 0.2934, 0.7634], ["O", 0.4799, 0.5023, 0.9655], ["La", 0.6452, 0.157, 0.8575], ["N", 0.6709, 0.3261, 0.9596], ["O", 0.5818, 0.0682, 0.8022], ["N", 0.5156, 0.0062, 0.6378], ["La", 0.9739, 0.9985, 0.8663], ["N", 0.3022, 0.1638, 0.6365], ["O", 0.9996, 0.9962, 0.9608], ["Hf", 0.4158, 0.4033, 0.8577], ["La", 0.7912, 0.0393, 0.6608], ["La", 0.8791, 0.3423, 0.9335], ["O", 0.0332, 0.3282, 0.8043], ["La", 0.5061, 0.1994, 0.6638], ["O", 0.8342, 0.1205, 0.8484], ["La", 0.834, 0.0738, 0.7978], ["La", 0.9946, 0.5301, 0.7975], ["O", 0.0173, 0.5302, 0.9645], ["La", 0.4213, 0.8078, 0.8056], ["Hf", 0.2254, 0.8634, 0.8531]]}, "definitions": "The barrier for holes is the channel's valence edge less the insulator's, and that for electrons is the insulator's conduction edge less the channel's. By our own rule, the glass's valence edge passes over one filled level for every 20 anions, which in oxides usually puts it 0.2 to 0.7 eV under the highest, and with nitrogen can put it further. Its conduction edge passes over up to as many empty levels that are spread over fewer than ten atoms.", "run_times": ["r²SCAN and HSE06 on the channel's crystal (8 atoms): 8 s on 16 vCPUs (Intel Xeon).", "melt, quench and vibrations of the glass with PET-MAD, 6 runs (96 atoms): 1,266 to 2,135 s each on 4 vCPUs (AMD EPYC).", "r²SCAN relaxation of the glass in the DFT code, 6 runs (96 atoms): 408 to 1,377 s each on 16 vCPUs (Intel Xeon).", "levels of the glass in the DFT code, once with HSE06 and twice with dielectric-dependent PBE0, 6 runs (96 atoms): 496 to 1,705 s each on 16 vCPUs (Intel Xeon).", "melt and quench of the insulator on the channel with PET-MAD, 10 runs (262 atoms): 794 to 2,759 s each on 16 vCPUs (AMD EPYC, Intel Xeon).", "r²SCAN relaxation of the stack in the DFT code, 10 runs (358 atoms): 247 to 1,007 s each on 16 vCPUs (Intel Xeon)."]}